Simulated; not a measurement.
{"formula": "Bi7O5F11", "space_group": "C2", "property": "relaxed structure and ground state", "method": {"name": "PBE", "program": "dft", "in_general": "The crystal is relaxed with density functional theory in a plane-wave PAW code, using PBE, a GGA functional, with spin. DFT starts from a learned potential's guess (PET-MAD or PET-OMat) where that lies near the starting structure, and from the starting structure too where the guess goes far. A few collinear magnetic orders are tried wherever a moment survives, and the relaxation keeps the starting symmetry unless such an order lowers it. All this is at 0 K, for perfectly ordered crystals, without zero-point energy, spin–orbit coupling, a Hubbard U or long-range dispersion forces.", "caveats": ["Spin–orbit coupling, which is left out, may narrow this gap. In our tests on 266 insulators with bismuth, pooled over methods from PBE and r²SCAN to hybrids and G₀W₀, it took 0.45 eV off the gap in the median, and up to 1.7."]}, "values": {"volume_Å3_per_atom": 15.65, "density_g_per_cm3": 8.08, "formation_energy_eV_per_atom": -2.033, "band_gap_eV": 3.94, "least_direct_gap_eV": 3.94, "magnetic_order": "none"}, "structure": {"cell": {"a": 13.636, "b": 5.694, "c": 9.324, "beta": 95.98}, "sites": [["Bi", "2a", 0, 0, 0], ["Bi", "4c", 0.0675, 0.6114, 0.7132], ["Bi", "4c", 0.1264, 0.0188, 0.4229], ["Bi", "4c", 0.193, 0.6016, 0.1378], ["O", "2b", 0, 0.8082, 0.5], ["O", "4c", 0.0586, 0.8288, 0.2252], ["O", "4c", 0.1061, 0.7337, 0.9489], ["F", "2b", 0, 0.2984, 0.5], ["F", "4c", 0.0598, 0.3407, 0.2168], ["F", "4c", 0.1464, 0.9621, 0.691], ["F", "4c", 0.1793, 0.2475, 0.9842], ["F", "4c", 0.1917, 0.6633, 0.4649], ["F", "4c", 0.2486, 0.9589, 0.2479]], "relaxed_in": "PBE", "starting_structure": "a measured one from the Crystallography Open Database", "before_relaxation": {"space_group": "C2", "cell": {"a": 13.524, "b": 5.529, "c": 9.189, "beta": 96.17}, "sites": [["Bi", "2a", 0, 0, 0], ["Bi", "4c", 0.0689, 0.6034, 0.7129], ["Bi", "4c", 0.1258, 0.0182, 0.4208], ["Bi", "4c", 0.1939, 0.5904, 0.1396], ["O", "2b", 0, 0.7394, 0.5], ["O", "4c", 0.076, 0.8084, 0.23], ["O", "4c", 0.101, 0.7234, 0.958], ["F", "2b", 0, 0.3204, 0.5], ["F", "4c", 0.053, 0.3134, 0.215], ["F", "4c", 0.141, 0.9934, 0.703], ["F", "4c", 0.181, 0.2354, 0.983], ["F", "4c", 0.195, 0.6744, 0.446], ["F", "4c", 0.245, 0.9864, 0.233]]}}, "measured": ["Measured at 293 K: a = 13.524 Å, b = 5.529 Å, c = 9.189 Å and β = 96.17° (European Journal of Solid State and Inorganic Chemistry 31, 943, 1994; COD 6000685). The relaxed volume is 5.4% larger. In the measured cell, the relaxed fractional coordinates put the farthest atom 0.36 Å from its measured place. One F atom's nearest neighbours in the measured crystal include O at 2.32 Å, and in the relaxed one those two lie 2.90 Å apart."], "notes_on_the_results": {"notes": ["Relaxed Bi₇O₅F₁₁: space group C2, 23 atoms in the primitive cell, 15.65 Å³ per atom, 8.08 g/cm³", "Neighbours: Bi1 has 4 O (2 at 2.18 and 2 at 2.38 Å) and 4 F (2 at 2.84 and 2 at 2.86 Å). Bi2 has 3 O (1 at 2.24, 1 at 2.31 and 1 at 2.38 Å) and 4 F at 2.29 to 2.76 Å [1 more F at 3.02 Å]. Bi3 has 6 F at 2.23 to 2.74 Å and 2 O at 2.25 and 2.28 Å. Bi4 has 2 O at 2.15 and 2.45 Å and 5 F at 2.33 to 2.69 Å [1 more F at 3.07 Å]. O1 and O2 have 4 Bi at 2.24 to 2.45 Å. O3 has 3 Bi (1 at 2.15, 1 at 2.18 and 1 at 2.31 Å). F1 and F2 have 4 Bi at 2.46 to 2.86 Å. F3 and F6 have 3 Bi at 2.29 to 2.69 Å. F4 has 3 Bi (1 at 2.33, 1 at 2.47 and 1 at 2.84 Å, the nearest two 124° apart). F5 has 2 Bi at 2.23 and 2.72 Å (132° apart). The shortest Bi–Bi distance is 3.61 Å.", "DFT ends in this structure both from the starting structure and from a learned potential's guess.", "Formation energy: −2.033 eV per atom, from rhombohedral Bi (space group R-3m), O₂ molecules and F₂ molecules.", "Magnetism: no moments survive from a start with parallel spins.", "Band gap (PBE): 3.94 eV, direct, at the zone-boundary point k = (0, 0, 0.5). The valence bands are as high at a point near k = (0.74, 0, 0.33), to within 0.01 eV. Spin–orbit coupling, which is left out, may narrow this gap. In our tests on 266 insulators with bismuth, pooled over methods from PBE and r²SCAN to hybrids and G₀W₀, it took 0.45 eV off the gap in the median, and up to 1.7. Here k is in the reciprocal axes of the conventional cell."]}, "run_times": {"this_calculation": ["The learned potential PET-MAD, first guess at the structure, which DFT may not use (23 atoms): 12 s on 4 vCPUs (AMD EPYC).", "PBE single point, 2 runs (23 atoms, 30 k-points, spin-polarised): 16 to 17 s each on 4 vCPUs (AMD EPYC).", "PBE relaxation, 3 runs (23 atoms): from 9 s (30 k-points, 8 steps) to 20 s (108 k-points, 2 steps) on 16 vCPUs (AMD EPYC), summing to 44 s.", "PBE relaxation (23 atoms, 24 k-points, 7 steps): 34 s on 4 vCPUs (AMD EPYC).", "PBE single point with band energies, 2 runs (23 atoms, 30 k-points): 11 s (bands at 79 k-points) and 13 s (bands at 55 k-points) on 16 vCPUs (AMD EPYC).", "Together these used 23 vCPU-minutes."]}}